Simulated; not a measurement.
{"formula": "K2Cu(CO3)2", "space_group": "Fdd2", "property": "lattice thermal conductivity", "of": {"temperature_K": 300}, "method": {"name": "the phonons' Boltzmann equation with three-phonon, four-phonon and isotope scattering but none by spins, and wave-like tunnelling between branches, on forces from r²SCAN", "program": "The DFT code, phono3py 4.13 and FourPhonon 1.3, with our own scripts for the force constants", "known_error": "In our tests near 300 K, some in PBEsol, crystals that were too anharmonic for this method or had imaginary modes came out at 0.3 to 4 times the measured value."}, "notes": ["The forces are those of the ferromagnetic state that was calculated, at 0 K. Heat that the spins carry is left out, and so is their scattering of phonons. That scattering would lower the lattice's part, above all where the spins are disordered. In our test at 300 K, MnF₂, MnO and MnTe, and NiO and Fe₂O₃ with a U, came out at 0.7 to 1.4 times their measured conductivities, but Cr₂O₃ at 3.4 times.", "An element's sites are numbered in the order in which the structure lists them.", "Wavevectors q are in the reciprocal axes of the conventional cell.", "The remaining notes are on the crystal's structure and ground state.", "r²SCAN can choose the wrong magnetic order, or give one to a crystal that really has none."], "caution": "Some of these results are doubtful; see the notes after them.", "structure": {"cell": {"a": 11.368, "b": 17.724, "c": 6.112}, "sites": [["K", "16b", 0.0801, 0.2003, 0], ["Cu", "8a", 0, 0, 0.3068], ["C", "16b", 0.0816, 0.1268, 0.5096], ["O", "16b", 0.0617, 0.0892, 0.6798], ["O", "16b", 0.0815, 0.0957, 0.3165], ["O", "16b", 0.1, 0.1997, 0.5151]], "relaxed_in": "r²SCAN", "starting_structure": "a measured one from the Crystallography Open Database"}, "values": {"conductivity_W_per_m_K": null}, "ground_state": {"method": "r²SCAN", "program": "dft", "energy_above_hull_meV_per_atom": 0, "magnetic_order": "ferromagnetic"}, "notes_on_the_results": {"notes": ["The conductivity isn't settled, since the calculation gives its phonons a mean width of 12.1% of their frequencies, which is too wide for the method, whose limit is 8%. That width may be the method's error, since the crystal has stiff bonds, with phonons up to 1596 cm⁻¹, and where such bonds swing, as in a molecular ion, this method can overstate four-phonon scattering. Without four-phonon scattering, whose calculated rates are unsure once they are so high, the mean width would be 4.7%. The fitted force constants give no imaginary phonon.", "The solution itself came to 0.74 W/(m K), as a mean over directions. That and the figures below may be far off, and count as no values. In our tests, crystals that were too anharmonic mostly came out at 0.4 to 0.9 times their measured conductivities, but CuI at 4 times. The force constants were fitted to the forces in 70 randomly displaced supercells, with Born charges found by perturbation theory with PBEsol+U, on the crystal as relaxed in that, with a U of 7 eV on Cu.", "By direction, the solution came to 0.65 W/(m K) along a, 1.05 along b and 0.51 along c.", "The heat capacity is 1.99 MJ/(m³ K). In displacements as large as classical thermal motion's, the cubic forces are 14% of the harmonic ones. The strongest bonds set that figure, which says little of a loosely held atom. Over all the modes, most of which carry little heat, the phonons' widths are on average 12.1% of their frequencies, and would be 4.7% without four-phonon scattering. Four-phonon collisions make 46% of the scattering of those that carry the heat.", "Half of the heat is carried by phonons below 41 cm⁻¹, and nine tenths below 182, in a spectrum that reaches 1596 and whose widest gap runs from 438 to 663. Half is carried by free paths of over 4.6 nm, in modes that hold 0.54% of the heat capacity. Half is carried by phonons that are faster than 2.0 km/s, and half by those that live longer than 2.0 ps. These medians follow whichever modes still carry the heat, so more scattering can raise them. Those figures are of the mean over directions. In the worst one, half of the heat is carried by modes that hold 0.36% of the heat capacity, and the carriers' velocities have a median component that way of 1.5 km/s, and their lifetimes a median of 1.7 ps. In the best, those are 0.27%, 1.8 km/s and 1.8 ps.", "By frequency, in steps of 50 cm⁻¹ from zero, the shares of the heat are 69, 13, 5, 5, 2 and 1%, with 5% above 300. By branch, counted from the lowest at each wavevector, the first 6 carry 24, 33, 17, 2, 1 and 1%, and the other 60 together 22%.", "These are the 8 modes with the largest shares of the heat on this mesh of 252 wavevectors, each with its number of equivalent wavevectors, its frequency, speed and lifetime, and their joint share: branch 2 at q = (0, 1/3, 0), ×2, 19 cm⁻¹, 3.0 km/s, 15 ps, 5.6%; branch 3 at q = (1/3, 0, 0), ×2, 45 cm⁻¹, 4.3 km/s, 3.1 ps, 4.4%; branch 2 at q = (1/3, 0, 0), ×2, 29 cm⁻¹, 3.0 km/s, 6.3 ps, 4.2%; branch 1 at q = (1/3, 1/3, 0), ×4, 20 cm⁻¹, 1.8 km/s, 10 ps, 3.8%; branch 3 at q = (0, 1/3, 0), ×2, 42 cm⁻¹, 6.2 km/s, 2.2 ps, 3.6%; branch 2 at q = (0, 1/3, 1/7), ×4, 23 cm⁻¹, 2.6 km/s, 5.0 ps, 3.2%; branch 2 at q = (0, 0, 1/7), ×2, 15 cm⁻¹, 2.0 km/s, 13 ps, 3.0%; branch 2 at q = (1/3, 0, 1/7), ×4, 33 cm⁻¹, 2.7 km/s, 3.5 ps, 3.0%. The modes nearest Γ also stand for the longer waves that the mesh misses, so their shares, and those of the lowest frequencies, depend on the mesh. The four-phonon rates are sampled at random, so the lifetime and share of a mode that is scattered mostly that way can be far off.", "It would be 50% higher without four-phonon scattering, the same with one isotope of each element, and 2% higher by relaxation times. Tunnelling between modes gives 58% of it, or 0.43 W/(m K), which is left out of the shares of the heat above. Our own correction for the longest sound waves, which phono3py's mesh samples poorly, gives 8% of the conductivity. In grains of 100 nm, whose walls scatter every phonon, it is 0.70 W/(m K), or 95% as much. That includes 0.43 W/(m K) of tunnelling, which was calculated again with the walls' scattering added to the modes' widths. Of the heat in those grains, tunnelling aside, half is carried below 42 cm⁻¹ and nine tenths below 194, and the lowest three branches carry 71%. With tunnelling, the conductivity within such a grain is 0.61 W/(m K) along a, 1.00 along b and 0.49 along c. Tunnelling isn't calculated again for the mean values without four-phonon scattering and with one isotope of each element, but is held at 0.43 W/(m K).", "By the fitted force constants, the lowest optical mode at Γ is 56 cm⁻¹, moving the atoms mostly along c, with 64% of its kinetic energy on O (29% on O3 and 18% on O1), 20% on K and 15% on C; and the lowest mode of the waves that double the cell, at the zone-boundary point q = (0, 1, 0), is 34 cm⁻¹, moving the atoms mostly along c, with 44% of its kinetic energy on O (15% on O3 and 14% on O2), 31% on K, 14% on Cu and 11% on C. Under 40 cm⁻¹ the fit can be off by tens of cm⁻¹, and can hide a weak instability. A mode can be low because its atoms are heavy, so these shares needn't show which atom is held most loosely.", "At 300 K its phonons are strongly damped. Heat then also shifts their frequencies, which is left out, and can change the value by a third or more. The widths and the four-phonon share may be too high, and the conductivity too low, since the crystal has stiff bonds, with phonons up to 1596 cm⁻¹, and where such bonds swing, as in a molecular ion, this method can overstate four-phonon scattering.", "A separate calculation of its harmonic spectrum, by frozen waves, found no imaginary mode at its own wavevectors.", "The remaining notes are on the crystal's structure and ground state.", "Without a U, the gap in r²SCAN of a compound with moments on an open d shell can be several times too narrow."]}, "run_times": {"this_property": ["Drawing of randomly displaced supercells: 2 s on 4 vCPUs (AMD EPYC).", "r²SCAN single point, 74 runs (spin-polarised): from 9 s (66 atoms, 6 k-points) to 70 s (110 atoms, 12 k-points) on 16 vCPUs (AMD EPYC), summing to 39 min.", "PBEsol+U single point, 4 runs (22 atoms, spin-polarised): from 11 s (3×3×3 k-mesh, light settings) to 17 s (32 k-points) on 4 vCPUs (AMD EPYC), summing to 60 s.", "PBEsol+U single point (22 atoms, 144 k-points, spin-polarised): 18 s on 16 vCPUs (AMD EPYC).", "PBEsol+U search for the lowest filling of the orbitals, 2 runs (22 atoms, 12 k-points, spin-polarised, light settings): 16 to 59 s each on 4 vCPUs (AMD EPYC).", "PBEsol+U relaxation (22 atoms, 32 k-points, spin-polarised, 6 steps): 18 s on 16 vCPUs (AMD EPYC).", "PBEsol+U single point with band energies, 4 runs (22 atoms, 144 k-points, spin-polarised): from 19 s (bands at 9 k-points) to 35 s (bands at 46 k-points) on 16 vCPUs (AMD EPYC), summing to 94 s.", "PBEsol+U DFPT permittivity and Born charges with their ground state (22 atoms, 75 k-points, further k-points of its own for the field's response, spin-polarised): 52 s on 16 vCPUs (AMD EPYC).", "phono3py and FourPhonon, phonon Boltzmann transport with three-phonon scattering and randomly sampled four-phonon processes, after a fit of force constants to given forces (22 atoms, 252 three-phonon q-points): 8.8 min on 16 vCPUs (AMD EPYC).", "Together these used 14 vCPU-hours."]}}